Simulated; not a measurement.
{"formula": "Rb3Ca2H7", "space_group": "I4/mmm", "property": "elastic stiffness", "method": {"name": "r²SCAN, from the stresses under strains of about 1% with the atoms relaxed, at 0 K", "program": "dft", "known_error": "In our tests of r²SCAN on semiconductors and insulators without moments, the bulk modulus was typically 6% from the measured one (167 crystals), and the shear modulus 4%, mostly too high (57)."}, "notes": ["The constants are the independent ones, in Voigt's notation, with x along a and y in the plane of a and b.", "The first three moduli are a polycrystal's, as Hill's means of Reuss's and Voigt's bounds, and they give the sound speeds and the Debye temperature. The hydrostatic bulk modulus is a single crystal's, in the limit of zero pressure. The minimum conductivity is Cahill's estimate of what vibrations alone would carry in the same solid fully disordered, at high temperature, and isn't the crystal's.", "An elastically stable crystal can still have unstable vibrations.", "The remaining notes are on the crystal's structure and ground state.", "The gap in r²SCAN is typically 20 to 30% too narrow, by our tests."], "structure": {"cell": {"a": 4.498, "c": 23.778}, "sites": [["Rb", "2a", 0, 0, 0], ["Rb", "4e", 0, 0, 0.1862], ["Ca", "4e", 0, 0, 0.4045], ["H", "2b", 0, 0, 0.5], ["H", "4e", 0, 0, 0.3081], ["H", "8g", 0, 0.5, 0.0949]], "relaxed_in": "r²SCAN", "starting_structure": "a calculated one, made by putting other elements into a structure from the Materials Project or the Crystallography Open Database and relaxing it with the learned potential PET-OMat"}, "values": {"bulk_modulus_GPa": 21.1, "shear_modulus_GPa": 15.5, "young_modulus_GPa": 37.3, "poisson_ratio": 0.21, "elastically_stable": true, "elastic_constants_GPa": {"C11": 47.3, "C12": 8.8, "C13": 9.2, "C33": 41.7, "C44": 12.7, "C66": 16.5}, "density_g_per_cm3": 2.37, "hydrostatic_bulk_modulus_GPa": 21.1, "bulk_modulus_bounds_GPa": [21.1, 21.2], "shear_modulus_bounds_GPa": [15.3, 15.7], "universal_anisotropy_index": 0.13, "bulk_over_shear_modulus": 1.37, "young_moduli_along_x_y_z_GPa": [44.3, 44.3, 38.7], "linear_compressibilities_along_x_y_z_per_TPa": [15.0, 15.0, 17.4], "longitudinal_sound_speed_km_per_s": 4.2, "transverse_sound_speed_km_per_s": 2.55, "mean_sound_speed_km_per_s": 2.82, "debye_temperature_K": 309, "minimum_lattice_thermal_conductivity_W_per_m_K": 0.7}, "ground_state": {"method": "r²SCAN", "program": "dft", "energy_above_hull_meV_per_atom": 6, "magnetic_order": "none"}, "run_times": {"this_property": ["r²SCAN relaxation in a fixed cell for the elastic constants, 4 runs (12 atoms, 100 k-points): from 4 s (3 steps) to 6 s (4 steps) on 16 vCPUs (AMD EPYC), summing to 20 s.", "r²SCAN relaxation in a fixed cell for the elastic constants (12 atoms, 100 k-points, 2 steps): 4 s on 4 vCPUs (AMD EPYC).", "Together these used 5.6 vCPU-minutes."]}}